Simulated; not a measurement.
{"formula": "TiNb6In2", "space_group": "C2/m", "property": "Bader charges", "method": {"name": "r²SCAN, with Bader's analysis of the density", "program": "our DFT code", "known_error": "In our tests on over 100 crystals, our DFT code's and VASP's mean charges of an element differed by 0.01 e in the median, and by about 0.3 e at most, in perchlorates, where our DFT code's match a calculation with all the electrons."}, "notes": ["Sites are numbered by element in the order of the structure's list, and are given only where an element's atoms differ by 0.05 e or more.", "A Bader charge is not an oxidation state: in a salt it's usually smaller, and in an alloy it also counts how the atoms share the space.", "Our own script averages the atoms' charges, and gives any maximum of the density on a bond between two like atoms of a non-metal or metalloid to those atoms.", "Electrons between the atoms, as in an electride, count as an atom's unless the density has a maximum there.", "The remaining notes are on the crystal's structure and ground state.", "r²SCAN can give a metal moments that are too large, or that the real one lacks, and can choose the wrong order."], "structure": {"cell": {"a": 13.61, "b": 4.803, "c": 5.55, "beta": 111.9}, "sites": [["Ti", "2a", 0, 0, 0], ["Nb", "4i", 0.2309, 0, 0.1332], ["Nb", "4i", 0.3486, 0, 0.7049], ["Nb", "4i", 0.4446, 0, 0.2148], ["In", "4i", 0.119, 0, 0.5632]], "relaxed_in": "r²SCAN", "starting_structure": "a calculated one from the Alexandria database"}, "values": {"mean_charges_e": {"Ti": 1.01, "Nb": 0.04, "In": -0.63}, "charges_of_unlike_sites_e": {"Nb1": 0.15, "Nb2": 0.03, "Nb3": -0.05}, "mean_basin_volumes_Å3": {"Ti": 12.3, "Nb": 18.8, "In": 21.7}}, "ground_state": {"method": "r²SCAN", "program": "our DFT code", "energy_above_hull_meV_per_atom": 67, "magnetic_order": "antiferromagnetic"}, "run_times": {"this_property": ["Our DFT code, r²SCAN single point with Bader charges (18 atoms, 270 k-points, spin-polarised): 2.3 min on 16 vCPUs (AMD EPYC)."]}}